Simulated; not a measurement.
{"formula": "SrMnSb2", "space_group": "P4/nmm", "property": "electric field gradients and quadrupole couplings", "method": {"name": "r²SCAN+rVV10", "program": "dft", "known_error": "In our tests on 74 crystals, none a known magnet or with a U, 83 quadrupole couplings lay typically 10% from the measured ones, but small ones can be far off, and in four salts with nearly degenerate d orbitals Fe's Mössbauer splittings were mostly 1.6 to 3 times too large."}, "notes": ["The gradients are for atoms at rest. Vzz is the tensor's principal value of largest size. A coupling is the size of eQVzz/h, for the isotope's tabulated quadrupole moment Q (Stone, IAEA, INDC(NDS)-0833, 2021). A site's number counts its element's sites in the structure's order.", "Spin–orbit coupling is left out, which can move the gradients at and beside Sb. In our tests it moved some heavy elements' by next to nothing, and Bi's in Bi₂Se₃ by over half.", "The gradients are those of the magnetic state, whose order, uneven filling of the orbitals or slight distortion can give a site a gradient or an asymmetry that the structure's symmetry forbids. Where it makes a site's atoms differ, the largest is given. An NQR line leaves out the hyperfine field of that order, which would split it.", "The remaining notes are on the crystal's structure and ground state.", "r²SCAN+rVV10 can give a metal moments that are too large, or that the real one lacks, and can choose the wrong order."], "values": {"sites": {"Sr": {"Vzz_1e21_V_per_m2": -0.28, "asymmetry": 0.0, "isotope": "87Sr", "quadrupole_coupling_size_MHz": 2.03, "highest_NQR_line_MHz": 0.339}, "Mn": {"Vzz_1e21_V_per_m2": 1.15, "asymmetry": 0.0, "isotope": "55Mn", "quadrupole_coupling_size_MHz": 9.2, "highest_NQR_line_MHz": 2.76}, "Sb1": {"Vzz_1e21_V_per_m2": -49.8, "asymmetry": 0.0, "Vzz_axis": "along c", "isotope": "121Sb", "quadrupole_coupling_size_MHz": 654, "highest_NQR_line_MHz": 196}, "Sb2": {"Vzz_1e21_V_per_m2": -2.14, "asymmetry": 0.0, "Vzz_axis": "along c", "isotope": "121Sb", "quadrupole_coupling_size_MHz": 28.0, "highest_NQR_line_MHz": 8.41}}}, "structure": {"origin_choice": 2, "cell": {"a": 4.391, "c": 11.574}, "sites": [["Sr", "2c", 0.25, 0.25, 0.2735], ["Mn", "2a", 0.75, 0.25, 0], ["Sb", "2b", 0.75, 0.25, 0.5], ["Sb", "2c", 0.25, 0.25, 0.8566]], "relaxed_in": "r²SCAN+rVV10", "starting_structure": "a calculated one from the Materials Project"}, "ground_state": {"method": "r²SCAN+rVV10", "program": "dft", "energy_above_hull_meV_per_atom": 0, "magnetic_order": "antiferromagnetic"}, "notes_on_the_results": {"notes": ["By Löwdin's projections, Sb1's p orbital along the axis of Vzz holds 1.49 electrons, and the two across it 0.97 each on average; Sb2's p orbital along the axis of Vzz holds 1.42 electrons, and the two across it 1.39 each on average. These counts move charge from anions to cations, so they compare only between sites with like neighbours, and to about 0.03 electron. In our tests such counts followed large changes of a gradient, but not always those of about 10%."]}, "run_times": {"this_property": ["r²SCAN+rVV10 single point with electric field gradients (8 atoms, 384 k-points, spin-polarised): 34 s on 16 vCPUs (Intel Xeon).", "r²SCAN+rVV10 single point (8 atoms, 384 k-points, spin-polarised): 23 s on 16 vCPUs (AMD EPYC).", "Together these used 15 vCPU-minutes."]}}